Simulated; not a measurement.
{"formula": "InPO4", "space_group": "I4_1/amd", "property": "phonon spectrum", "method": {"name": "harmonic phonons by finite displacements in r²SCAN", "program": "The DFT code for the forces and phonopy 4.13 for the interpolation, with our own scripts for the force constants and sums", "known_error": "In our tests of r²SCAN on insulators without moments, the highest optical frequency at Γ, without any longitudinal shift, was typically 1.3% from the measured one (91 crystals) and the entropy at 298 K 1.2% (62), with nine in ten within about 6 and 4%, but one soft polar mode was 30% too low."}, "notes": ["The force constants are from frozen waves at 4 distinct wavevectors, on a superlattice that is at least 11 Å across.", "The LO–TO splitting is from Born charges and ε∞ found by perturbation theory with r²SCAN.", "The optical frequencies at Γ are without the shift of the longitudinal modes.", "The sums over the modes are given whether or not the crystal survives to each temperature, and leave out anharmonicity and thermal expansion.", "An instability between the calculated wavevectors could be missed, as could a weak one to a uniform strain.", "The Debye temperature is that of a Debye spectrum with the same mean frequency, and can lie far from the usual one, which rests on the sound waves.", "The dispersion's lines are in the reciprocal axes of the conventional cell, and run from Γ up to the wave that doubles the primitive cell. A point with * is interpolated, which is least sure for the lowest branches, and can make a real mode imaginary. At ζ = 0 the longitudinal modes have their shift for that direction.", "Wavevectors q are in the reciprocal axes of the conventional cell.", "The remaining notes are on the crystal's structure and ground state.", "The gap in r²SCAN is typically 20 to 30% too narrow, by our tests."], "structure": {"origin_choice": 2, "cell": {"a": 6.688, "c": 5.903}, "sites": [["In", "4a", 0, 0.75, 0.125], ["P", "4b", 0, 0.25, 0.375], ["O", "16h", 0, 0.072, 0.2087]], "relaxed_in": "r²SCAN", "starting_structure": "a calculated one from the Open Quantum Materials Database"}, "values": {"has_imaginary_modes": false, "highest_frequency_cm-1": 1182, "optical_frequencies_at_gamma_cm-1": [108, 144, 144, 148, 160, 160, 198, 198, 235, 262, 277, 277, 301, 329, 329, 345, 403, 482, 489, 489, 542, 565, 565, 632, 659, 964, 964, 978, 1004, 1028, 1028, 1050, 1055], "highest_longitudinal_frequency_at_gamma_cm-1": 1182, "frequencies_at_zone_boundary_cm-1": {"q = (0, 0, 1)": [75, 75, 128, 128, 152, 152, 195, 195, 212, 212, 238, 238, 272, 272, 304, 304, 306, 306, 344, 344, 486, 486, 516, 516, 571, 571, 653, 653, 955, 955, 984, 984, 1043, 1043, 1103, 1103], "q = (1/2, 0, 1/2)": [91, 108, 134, 140, 147, 152, 153, 173, 197, 219, 223, 228, 260, 285, 292, 301, 312, 321, 332, 376, 498, 511, 529, 537, 540, 546, 655, 663, 970, 974, 979, 998, 1003, 1022, 1056, 1167], "q = (1/2, 1/2, 0)": [115, 115, 139, 139, 164, 164, 169, 169, 207, 207, 224, 224, 258, 258, 267, 267, 322, 322, 359, 359, 503, 503, 523, 523, 551, 551, 652, 652, 975, 975, 990, 990, 1068, 1068, 1070, 1070]}, "dispersion_cm-1": {"(ζ, 0, 0)": {"ζ = 0": [0, 0, 0, 108, 144, 144, 148, 160, 160, 198, 235, 262, 277, 277, 280, 301, 329, 335, 345, 403, 482, 489, 502, 542, 565, 565, 632, 659, 964, 978, 1004, 1028, 1028, 1050, 1055, 1096], "ζ = 1/2*": [47, 86, 134, 143, 152, 155, 166, 187, 198, 200, 220, 246, 252, 277, 277, 296, 302, 331, 338, 378, 493, 500, 511, 534, 545, 569, 646, 661, 961, 982, 994, 994, 1036, 1043, 1083, 1101], "ζ = 1": [75, 75, 128, 128, 152, 152, 195, 195, 212, 212, 238, 238, 272, 272, 304, 304, 306, 306, 344, 344, 486, 486, 516, 516, 571, 571, 653, 653, 955, 955, 984, 984, 1043, 1043, 1103, 1103]}, "(ζ, ζ, 0)": {"ζ = 0": [0, 0, 0, 108, 144, 144, 148, 160, 160, 198, 235, 262, 277, 277, 280, 301, 329, 335, 345, 403, 482, 489, 502, 542, 565, 565, 632, 659, 964, 978, 1004, 1028, 1028, 1050, 1055, 1096], "ζ = 1/4*": [61, 79, 96, 133, 136, 151, 160, 182, 184, 194, 227, 253, 259, 269, 286, 300, 302, 330, 347, 390, 485, 505, 522, 528, 545, 565, 641, 658, 962, 982, 999, 1006, 1039, 1058, 1068, 1090], "ζ = 1/2": [115, 115, 139, 139, 164, 164, 169, 169, 207, 207, 224, 224, 258, 258, 267, 267, 322, 322, 359, 359, 503, 503, 523, 523, 551, 551, 652, 652, 975, 975, 990, 990, 1068, 1068, 1070, 1070]}, "(0, 0, ζ)": {"ζ = 0": [0, 0, 0, 108, 144, 144, 148, 160, 160, 198, 198, 235, 277, 277, 301, 329, 329, 345, 386, 403, 482, 489, 489, 542, 565, 565, 659, 668, 964, 964, 978, 1004, 1028, 1028, 1050, 1182], "ζ = 1/2*": [83, 83, 114, 114, 136, 149, 149, 172, 200, 220, 220, 242, 261, 297, 297, 316, 319, 319, 334, 384, 493, 506, 506, 545, 545, 545, 659, 660, 968, 968, 988, 989, 1022, 1022, 1039, 1174], "ζ = 1": [75, 75, 128, 128, 152, 152, 195, 195, 212, 212, 238, 238, 272, 272, 304, 304, 306, 306, 344, 344, 486, 486, 516, 516, 571, 571, 653, 653, 955, 955, 984, 984, 1043, 1043, 1103, 1103]}}, "density_of_states": {"bin_width_cm-1": 100, "percent_of_modes": [3, 22, 18, 12, 3, 13, 6, 0, 0, 10, 9, 3]}, "mean_frequency_cm-1": 474, "mean_frequency_by_element_cm-1": {"In": 166, "P": 638, "O": 510}, "debye_temperature_of_the_mean_frequency_K": 910, "widest_gap_cm-1": 287, "branch_groups": [{"branches": 20, "range_cm-1": [0, 403], "kinetic_energy_percent": {"O": 60, "In": 30, "P": 10}}, {"branches": 6, "range_cm-1": [480, 571], "kinetic_energy_percent": {"O": 84, "P": 16}}, {"branches": 2, "range_cm-1": [632, 668], "kinetic_energy_percent": {"O": 70, "P": 29}}, {"branches": 8, "range_cm-1": [955, 1182], "kinetic_energy_percent": {"O": 70, "P": 30}}], "zero_point_energy_meV_per_atom": 88.2, "vibrational_free_energy_meV_per_atom": {"50 K": 88, "100 K": 87, "200 K": 79, "298 K": 65, "600 K": -9, "1000 K": -160}, "vibrational_entropy_J_per_K_mol_atoms": {"50 K": 0.8, "100 K": 3.8, "200 K": 10.7, "298 K": 16.6, "600 K": 30.2, "1000 K": 41.8}, "isochoric_heat_capacity_J_per_K_mol_atoms": {"50 K": 2.2, "100 K": 6.9, "200 K": 13.0, "298 K": 16.6, "600 K": 21.7, "1000 K": 23.6}, "isochoric_specific_heat_at_298_K_J_per_g_K": 0.475, "mean_on_site_force_constant_N_per_m": {"In": 230, "P": 972, "O": 339}, "rms_displacement_along_one_axis_at_298_K_Å": {"In": 0.066, "P": 0.063, "O": 0.086}, "rms_displacement_along_one_axis_at_0_K_Å": {"In": 0.033, "P": 0.038, "O": 0.057}, "rms_displacement_by_axis_at_298_K_Å": {"In": {"c": 0.059, "perpendicular to c": 0.069}, "P": {"c": 0.054, "perpendicular to c": 0.068}, "O": {"c": 0.075, "perpendicular to c": 0.092}}}, "ground_state": {"method": "r²SCAN", "program": "dft", "energy_above_hull_meV_per_atom": 38, "magnetic_order": "none"}, "notes_on_the_results": {"notes": ["The zone's boundary is listed only where a wave doubles the cell. The softest mode there has 72% of its kinetic energy on In and 19% on O, and moves the atoms mostly perpendicular to c. In moves furthest.", "The remaining notes are on the crystal's structure and ground state.", "The crystal lies 38 meV per atom above another structure of this formula, a measured one (COD 2310636) in space group Cmcm."]}, "run_times": {"this_property": ["r²SCAN single point, 28 runs: from 10 s (12 atoms, 4×4×4 k-mesh) to 33 s (24 atoms, 32 k-points) on 4 vCPUs (Intel Xeon), summing to 12 min.", "r²SCAN DFPT permittivity and Born charges with their ground state (12 atoms, 4×4×4 k-mesh, further k-points of its own for the field's response): 29 s on 4 vCPUs (Intel Xeon).", "phonopy, phonon spectrum and thermal properties from given force constants (12 atoms): 3 s on 4 vCPUs (AMD EPYC).", "phonopy, phonon density of states from given force constants (12 atoms): 2 s on 4 vCPUs (AMD EPYC).", "phonopy, phonon dispersion from given force constants (12 atoms): 1 s on 4 vCPUs (AMD EPYC).", "Together these used 49 vCPU-minutes."]}}